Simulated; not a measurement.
{"formula": "CsRbPd2O4", "space_group": "Amm2", "property": "magnetic ground state among collinear orders", "method": {"name": "r²SCAN", "program": "dft", "known_error": "On oxides and halides that come out as metals without a U in our tests, it told rightly whether a magnet has a net moment or is an antiferromagnet in 25 of 44, and gave moments to 32 of 38 that have no magnetic order. Its competing phases and elements may have used any of our builds. Put on one zero, their energies agreed within 0.13 meV per atom in nine of ten, but about one magnetic run in fifty ended in another state."}, "notes": ["The moments are spins alone, and a site's is that within a sphere whose radius is about 0.4 of its atom's shortest bond.", "A label such as Pd1 counts that element's sites, in the structure's order.", "Without a U, r²SCAN can turn an insulating oxide or halide with moments into a metal.", "r²SCAN can give a metal moments that are too large, or that the real one lacks, and can choose the wrong order."], "caution": "Some of these results are doubtful; see the notes after them.", "structure": {"cell": {"a": 5.9, "b": 5.008, "c": 12.34}, "sites": [["Cs", "2a", 0, 0, 0], ["Rb", "2b", 0.5, 0, 0.3839], ["Pd", "2a", 0, 0, 0.6936], ["Pd", "2b", 0.5, 0, 0.689], ["O", "4c", 0.2472, 0, 0.5859], ["O", "4c", 0.2563, 0, 0.7965]], "relaxed_in": "r²SCAN", "starting_structure": "a calculated one from the Open Quantum Materials Database"}, "values": {"magnetic_order": "ferromagnetic", "kind_of_order_is_decided_in_this_method": false, "net_moment_μB_per_formula_unit": 2.0, "magnetisation_T": 0.13, "site_moments_μB": {"Pd1": 0.36, "Pd2": 0.41, "O1": 0.28, "O2": 0.24}, "spin_polarisation_at_fermi_level_percent": -100, "whole_band_gap_of_the_insulating_spin_eV": 2.57, "list_of_orders": [{"order": "parallel spins", "energy_meV_per_magnetic_atom": 0}, {"order": "spins opposed in none of the Pd1–Pd1 pairs at 5.01 Å, none of the Pd2–Pd2 pairs at 5.01 Å, none at 5.90 Å, all of the Pd1–Pd1 pairs at 6.66 Å and all of the Pd2–Pd2 pairs at 6.66 Å", "energy_meV_per_magnetic_atom": 0.1}, {"order": "spins opposed in all of the Pd1–Pd1 pairs at 5.01 Å, all of the Pd2–Pd2 pairs at 5.01 Å, none at 5.90 Å, half of the Pd1–Pd1 pairs at 6.66 Å and half of the Pd2–Pd2 pairs at 6.66 Å", "energy_meV_per_magnetic_atom": 0.2}]}, "ground_state": {"method": "r²SCAN", "program": "dft", "energy_above_hull_meV_per_atom": 51}, "notes_on_the_results": {"notes": ["By their coarse meshes of k-points, the list's energies can be several meV off.", "The polarisation is averaged over about 0.1 eV, and is negative since it favours the minority spin.", "The magnetic order is undecided, since the lowest states are too close to rank with confidence. The values are for one of them.", "This is the lowest state found from 11 collinear starts. The list's distances and energies, per Pd, are from rougher runs with fewer k-points, on the structure relaxed from parallel spins. The list leaves out further states, from +11.0 up.", "It is a half-metal, with its gap in the majority spin."]}}